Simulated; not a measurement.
{"material": "ScIn₃ on InAlP₂(001)", "family": "metallic compounds on III–V and II–VI semiconductors", "design": {"semiconductor": "InAlP2", "face": "(001)", "contact": "ScIn3"}, "name": "ScIn₃ on InAlP₂(001)", "semiconductor": "InAlP2", "semiconductor_face": "(001)", "contact": "ScIn3", "contact_structure": "relaxed from COD 1539387", "contact_space_group": "Pm-3m", "spin": "none, so any magnetic order is left out", "terminating_element": null, "segregated_element": null, "method": "Periodic cells of alternating semiconductor and contact, each with two interfaces and its own orientation of the contact, which takes the strain. The learned potential PET-MAD chose each cell's endings and arrangement. Our DFT code then relaxed all but the semiconductor's middle in r²SCAN (PAW, 480 eV). A barrier joins r²SCAN's Fermi level to the bulk's HSE06 band edges through the electrostatic potential in that middle, with spin–orbit coupling in the valence edge. It and the interface energy are means of the cell's two interfaces. The interface energy is against the bulk semiconductor and the strained contact, whose strain energy is the learned potential's, at the chemical potentials given, which are in the middle of any range that is left free, and against the pure element for any added atoms. That with no reservoir has each cell at the potentials that favour it least, of those that the two crystals allow with the difference between the two mixed elements held as given. A relaxation has settled once its forces are under 0.12 eV/Å and the next step promises under 0.03 eV, or once they are under 0.35 eV/Å and two steps have gained under 0.03 eV.", "check_against_measurements": {"summary": "This method failed its comparison with measurements on such contacts. Against 47 published barriers of cleanly laid contacts on III–V crystals, nearly all pure metals and two on an antimony-covered face, it was 0.30 eV off (root mean square), and 0.19 eV too low on average. The difference between two contacts on one crystal was 0.22 eV off, which is worse than the 0.17 eV of predicting none, though the difference between two semiconductors under one metal did beat that. These compounds, the ordered alloys and interface energies are unchecked. So these values are this method's, and aren't known to be a real contact's.", "properties": {}}, "notes": ["every interface is clean and at 0 K; the search lets the outer 3 to 4 Å of each crystal mix, which for a reactive metal can take up most or all of the contact, as that may be only 11 Å thick", "the search is short and can miss the lowest arrangement, and the barriers have no image lowering or band bending", "the k-mesh is shifted to leave out the zone's centre, so states at a band's very edge aren't sampled; a negative barrier means that the Fermi level lies in the band, and its size is rough", "VASP supplied the band edges' small steps from the k-mesh to the true extrema, and the spin–orbit shift", "the two mixed elements' chemical potentials differ as the energies of formation of InP and AlP do, or as nearly as the contact allows", "InAlP₂ is an ordered crystal, which stands for the alloy with equal parts"], "caution": "Some of these results are doubtful; see the notes after them.", "electron_barrier_eV": 0.79, "hole_barrier_eV": 1.44, "hse06_band_gap_eV": 2.23, "interface_energy_J_per_m2": 0.06, "interface_energy_with_no_reservoir_J_per_m2": 0.76, "values_are": "means over the cells", "cells_without_a_result": 0, "barrier_standard_error_eV": 0.14, "barrier_standard_error_is": "from the 0.14 eV by which such a contact's cells usually scatter", "chemical_potentials_against_the_elements_eV": {"In": -0.27, "Al": -1.01, "P": -0.46, "Sc": -0.81}, "cells": [{"contact_face": "(100)", "contact_strains_percent": [-0.1, -0.1], "area_angstrom2": 80.5, "formula": "Al20In57P46Sc19", "electron_barrier_eV": 0.79, "hole_barrier_eV": 1.44, "interface_energy_J_per_m2": 0.06, "rough_electron_barriers_at_the_semiconductors_upper_and_lower_faces_from_the_field_in_its_middle_eV": [0.87, 0.71], "k_mesh": [4, 4, 1], "largest_force_eV_per_angstrom": 0.037, "relaxation_settled": true, "thickest_mixed_layer_angstrom": 3.0, "contact_atoms": 56, "contact_atoms_over_3.6_angstrom_from_the_semiconductors": 34, "structure_from_the_learned_potential": {"lattice_angstrom": [[4.012, 8.024, 0.0], [-8.024, 4.012, 0.0], [-1.723, 1.548, 40.622]], "species": ["In", "In", "In", "In", "In", "In", "In", "In", "Sc", "Sc", "In", "In", "Sc", "Sc", "In", "P", "P", "P", "P", "P", "Sc", "Sc", "In", "In", "In", "In", "In", "P", "P", "P", "P", "P", "Al", "Al", "Al", "Al", "Al", "P", "P", "P", "P", "P", "In", "In", "In", "In", "In", "P", "P", "P", "P", "P", "Al", "Al", "Al", "Al", "Al", "P", "P", "P", "P", "P", "In", "In", "In", "In", "In", "P", "P", "P", "P", "P", "Al", "Al", "Al", "Al", "Al", "P", "P", "P", "P", "P", "In", "In", "In", "In", "In", "P", "P", "P", "P", "P", "Al", "Al", "Al", "Al", "Al", "P", "P", "P", "P", "P", "Sc", "Sc", "In", "Sc", "Sc", "In", "Sc", "P", "In", "In", "In", "In", "In", "In", "In", "In", "Sc", "Sc", "Sc", "Sc", "In", "In", "In", "In", "In", "In", "In", "In", "In", "In", "In", "In", "Sc", "Sc", "Sc", "Sc", "In", "In", "In", "In"], "cartesian_positions_angstrom": [[-6.495, 4.566, -15.919], [-3.622, 5.653, -15.91], [-2.662, 2.579, -15.837], [-1.505, 9.5, -15.879], [0.374, 3.612, -15.762], [2.415, 7.601, -15.902], [-4.741, 8.6, -15.826], [-0.555, 6.564, -15.776], [-1.9, 4.541, -13.712], [-3.307, 10.568, -13.794], [0.199, 1.954, -13.258], [-5.059, 4.964, -12.915], [0.281, 9.048, -13.244], [1.396, 5.549, -13.381], [-3.086, 7.553, -13.356], [-1.53, 10.491, -11.959], [-0.772, 6.452, -12.341], [2.578, 7.825, -13.276], [-2.022, 2.848, -11.764], [-5.827, 8.388, -11.266], [-3.955, 3.794, -10.334], [-0.26, 4.402, -10.543], [-5.988, 6.015, -10.178], [2.117, 6.426, -9.749], [-1.947, 1.185, -9.801], [-2.123, 6.622, -9.907], [-2.142, 9.373, -9.759], [-4.086, 5.959, -8.322], [0.05, 2.084, -8.431], [-0.053, 5.995, -8.328], [-3.996, 2.029, -8.342], [-3.975, 10.069, -8.174], [-4.05, 8.001, -6.99], [0.069, 0.087, -7.002], [-0.011, 8.02, -7.008], [-3.997, 4.013, -6.959], [-0.012, 4.013, -7.0], [-5.992, 4.023, -5.68], [1.983, 3.999, -5.697], [2.026, 8.041, -5.734], [-1.996, 4.005, -5.695], [-2.015, 8.012, -5.713], [-2.006, 10.03, -4.14], [-6.018, 6.018, -4.14], [2.006, 6.018, -4.14], [-2.006, 2.006, -4.14], [-2.006, 6.018, -4.14], [0.0, 10.03, -2.588], [-4.012, 6.018, -2.588], [-4.012, 10.03, -2.588], [0.0, 2.006, -2.588], [0.0, 6.018, -2.588], [-4.012, 4.012, -1.294], [-4.012, 8.024, -1.294], [0.0, 0.0, -1.294], [0.0, 4.012, -1.294], [0.0, 8.024, -1.294], [-6.018, 4.012, 0.0], [2.006, 4.012, 0.0], [2.006, 8.024, 0.0], [-2.006, 4.012, 0.0], [-2.006, 8.024, 0.0], [-2.006, 10.03, 1.552], [-6.018, 6.018, 1.552], [2.006, 6.018, 1.552], [-2.006, 2.006, 1.552], [-2.006, 6.018, 1.552], [0.0, 10.03, 3.104], [-4.012, 6.018, 3.104], [-4.012, 10.03, 3.104], [0.0, 2.006, 3.104], [0.0, 6.018, 3.104], [-4.012, 4.012, 4.398], [-4.012, 8.024, 4.398], [0.0, 0.0, 4.398], [0.0, 4.012, 4.398], [0.0, 8.024, 4.398], [-6.024, 4.006, 5.689], [2.0, 4.014, 5.698], [2.001, 7.995, 5.691], [-1.996, 4.023, 5.702], [-1.998, 8.011, 5.718], [-2.007, 1.989, 7.201], [-6.015, 6.016, 7.227], [-2.039, 10.036, 7.248], [2.013, 6.007, 7.265], [-2.022, 6.011, 7.287], [-3.999, 2.156, 8.751], [-0.012, 1.854, 8.772], [-4.044, 6.016, 8.81], [-4.024, 9.962, 8.826], [0.016, 6.013, 8.857], [-0.039, 8.215, 9.989], [-0.06, 3.834, 10.003], [-4.041, 7.975, 10.16], [-3.965, 11.91, 10.181], [-4.04, 4.092, 10.202], [1.961, 8.005, 11.314], [-1.963, 8.008, 11.425], [-1.949, 4.414, 11.445], [1.88, 3.815, 11.465], [-5.988, 3.754, 11.558], [0.33, 6.016, 11.787], [-6.308, 5.744, 13.086], [-2.16, 2.615, 13.207], [-1.493, 9.776, 13.326], [-2.59, 6.341, 13.372], [-4.611, 8.996, 13.488], [2.358, 7.859, 13.827], [-0.174, 7.067, 14.076], [-4.245, 4.168, 15.169], [-0.189, 2.124, 15.539], [-3.18, 11.248, 15.57], [-5.209, 6.967, 15.671], [-1.265, 4.983, 15.805], [-2.326, 8.15, 15.874], [1.693, 5.887, 15.927], [0.65, 9.207, 15.891], [-1.309, 10.172, 17.982], [2.761, 8.129, 17.941], [-3.278, 6.091, 18.049], [0.684, 4.017, 18.059], [-6.249, 5.085, 17.89], [-2.328, 3.115, 17.997], [-4.287, 9.113, 18.039], [-0.297, 7.089, 18.046], [-4.309, 4.089, 20.215], [-0.3, 2.063, 20.225], [-2.303, 8.131, 20.257], [1.728, 6.106, 20.252], [-3.297, 11.131, 20.233], [0.726, 9.111, 20.258], [-5.309, 7.097, 20.248], [-1.291, 5.094, 20.272], [-1.262, 10.117, 22.456], [2.732, 8.107, 22.471], [-3.315, 6.088, 22.43], [0.697, 4.106, 22.477], [-6.294, 5.08, 22.496], [-2.288, 3.134, 22.582], [-4.292, 9.127, 22.538], [-0.323, 7.098, 22.512]]}, "structure_relaxed_in_r2scan": {"lattice_angstrom": [[4.012, 8.024, 0.0], [-8.024, 4.012, 0.0], [-1.772, 1.522, 40.69]], "species": ["In", "In", "In", "In", "In", "In", "In", "In", "Sc", "Sc", "In", "In", "Sc", "Sc", "In", "P", "P", "P", "P", "P", "Sc", "Sc", "In", "In", "In", "In", "In", "P", "P", "P", "P", "P", "Al", "Al", "Al", "Al", "Al", "P", "P", "P", "P", "P", "In", "In", "In", "In", "In", "P", "P", "P", "P", "P", "Al", "Al", "Al", "Al", "Al", "P", "P", "P", "P", "P", "In", "In", "In", "In", "In", "P", "P", "P", "P", "P", "Al", "Al", "Al", "Al", "Al", "P", "P", "P", "P", "P", "In", "In", "In", "In", "In", "P", "P", "P", "P", "P", "Al", "Al", "Al", "Al", "Al", "P", "P", "P", "P", "P", "Sc", "Sc", "In", "Sc", "Sc", "In", "Sc", "P", "In", "In", "In", "In", "In", "In", "In", "In", "Sc", "Sc", "Sc", "Sc", "In", "In", "In", "In", "In", "In", "In", "In", "In", "In", "In", "In", "Sc", "Sc", "Sc", "Sc", "In", "In", "In", "In"], "cartesian_positions_angstrom": [[-6.45, 4.61, -16.0], [-3.596, 5.718, -15.932], [-2.624, 2.624, -15.866], [-1.485, 9.497, -15.942], [0.406, 3.632, -15.807], [2.461, 7.631, -15.891], [-4.714, 8.64, -15.931], [-0.49, 6.566, -15.822], [-1.945, 4.57, -13.683], [-3.232, 10.643, -13.866], [0.26, 2.04, -13.273], [-5.049, 5.016, -12.925], [0.367, 9.139, -13.327], [1.501, 5.505, -13.375], [-3.19, 7.64, -13.391], [-1.512, 10.475, -11.975], [-0.707, 6.675, -12.919], [2.654, 7.797, -13.249], [-1.953, 2.767, -11.776], [-6.027, 8.286, -11.207], [-3.898, 3.778, -10.406], [-0.353, 4.13, -10.23], [-5.945, 5.926, -10.073], [2.068, 6.343, -9.726], [-1.989, 1.115, -9.792], [-2.182, 6.44, -10.049], [-2.134, 9.243, -9.828], [-4.064, 5.984, -8.247], [0.02, 2.076, -8.398], [-0.101, 5.988, -8.306], [-4.035, 2.015, -8.363], [-3.956, 10.037, -8.216], [-4.045, 8.005, -6.982], [0.05, 0.034, -7.003], [-0.034, 8.017, -7.007], [-4.013, 4.011, -6.971], [-0.02, 4.024, -6.954], [-6.008, 4.017, -5.679], [1.984, 4.009, -5.682], [2.011, 8.035, -5.738], [-2.019, 4.001, -5.681], [-2.019, 8.024, -5.696], [-2.006, 10.03, -4.14], [-6.018, 6.018, -4.14], [2.006, 6.018, -4.14], [-2.006, 2.006, -4.14], [-2.006, 6.018, -4.14], [0.0, 10.03, -2.588], [-4.012, 6.018, -2.588], [-4.012, 10.03, -2.588], [0.0, 2.006, -2.588], [0.0, 6.018, -2.588], [-4.012, 4.012, -1.294], [-4.012, 8.024, -1.294], [0.0, 0.0, -1.294], [0.0, 4.012, -1.294], [0.0, 8.024, -1.294], [-6.018, 4.012, 0.0], [2.006, 4.012, 0.0], [2.006, 8.024, 0.0], [-2.006, 4.012, 0.0], [-2.006, 8.024, 0.0], [-2.006, 10.03, 1.552], [-6.018, 6.018, 1.552], [2.006, 6.018, 1.552], [-2.006, 2.006, 1.552], [-2.006, 6.018, 1.552], [0.0, 10.03, 3.104], [-4.012, 6.018, 3.104], [-4.012, 10.03, 3.104], [0.0, 2.006, 3.104], [0.0, 6.018, 3.104], [-4.012, 4.012, 4.398], [-4.012, 8.024, 4.398], [0.0, 0.0, 4.398], [0.0, 4.012, 4.398], [0.0, 8.024, 4.398], [-6.023, 4.013, 5.686], [2.002, 4.015, 5.693], [2.001, 7.994, 5.685], [-1.997, 4.027, 5.695], [-1.998, 8.017, 5.712], [-2.006, 1.989, 7.198], [-6.014, 6.02, 7.238], [-2.022, 10.042, 7.252], [2.017, 6.006, 7.271], [-2.012, 6.013, 7.29], [-3.988, 2.161, 8.752], [-0.019, 1.866, 8.761], [-4.035, 6.033, 8.806], [-4.012, 9.98, 8.816], [0.022, 6.011, 8.852], [-0.014, 8.214, 9.986], [-0.07, 3.835, 9.999], [-4.007, 7.998, 10.145], [-3.954, 11.93, 10.171], [-4.022, 4.104, 10.196], [1.972, 8.02, 11.312], [-1.932, 8.027, 11.403], [-1.945, 4.407, 11.462], [1.908, 3.822, 11.421], [-5.981, 3.786, 11.526], [0.37, 5.994, 11.82], [-6.203, 5.782, 13.082], [-2.301, 2.559, 13.156], [-1.542, 9.814, 13.327], [-2.578, 6.392, 13.356], [-4.581, 8.975, 13.466], [2.356, 7.812, 13.831], [-0.167, 7.052, 14.079], [-4.246, 4.192, 15.133], [-0.24, 2.11, 15.482], [-3.194, 11.234, 15.604], [-5.218, 6.982, 15.7], [-1.271, 4.969, 15.802], [-2.353, 8.184, 15.848], [1.717, 5.832, 15.9], [0.664, 9.224, 15.878], [-1.291, 10.165, 17.996], [2.751, 8.148, 17.918], [-3.282, 6.129, 18.078], [0.676, 4.007, 18.058], [-6.253, 5.078, 17.894], [-2.325, 3.141, 17.995], [-4.284, 9.13, 18.055], [-0.291, 7.076, 18.012], [-4.31, 4.098, 20.235], [-0.306, 2.067, 20.217], [-2.299, 8.14, 20.281], [1.736, 6.11, 20.232], [-3.28, 11.15, 20.249], [0.718, 9.122, 20.256], [-5.318, 7.09, 20.267], [-1.298, 5.1, 20.279], [-1.248, 10.087, 22.527], [2.708, 8.122, 22.462], [-3.309, 6.107, 22.476], [0.691, 4.104, 22.464], [-6.287, 5.073, 22.54], [-2.3, 3.143, 22.575], [-4.31, 9.138, 22.522], [-0.3, 7.09, 22.459]]}}], "notes_on_the_results": {"notes": ["in its cell the two crystals have mixed, so the interface isn't abrupt: the barrier there is that of the mixed layer found, and not of the contact's own crystal and face, and the interface energy includes the heat of that reaction, as far as this thin cell and short search let it go", "the search could add or remove atoms at the chemical potentials given, as if from a reservoir, and the interface energy includes what that gained; had the two crystals been their only source, with pure elements left over or the alloy's proportions shifted, the same cells would give 0.76 J/m², or less if those elements reacted in turn", "along (001) this ordered alloy is a stack of pure planes, and the search tried only three of each face's four endings, so which parent compound's layer meets the contact, and a surplus of up to a plane, may come from that limit or from only a slight preference"]}, "run_times": ["structure search with the learned potential PET-MAD (142 atoms): 600 s on 16 vCPUs (AMD EPYC).", "r²SCAN relaxation in our DFT code (142 atoms): 597 s on 16 vCPUs (Intel Xeon).", "r²SCAN single point in our DFT code (142 atoms): 1,031 s on 16 vCPUs (AMD EPYC)."]}